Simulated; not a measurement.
{"formula": "Rb3PtH5", "space_group": "P4/mbm", "property": "lattice thermal conductivity", "of": {"temperature_K": 300}, "method": {"name": "the phonons' Boltzmann equation with three-phonon, four-phonon and isotope scattering, and wave-like tunnelling between branches, on forces from r²SCAN", "program": "The DFT code, phono3py 4.13 and FourPhonon 1.3, with our own scripts for the force constants", "known_error": "In our tests near 300 K, some in PBEsol, crystals that were too anharmonic for this method or had imaginary modes came out at 0.3 to 4 times the measured value."}, "notes": ["The crystal is taken as perfectly ordered, and any mixing of its elements on one kind of site, as in a solid solution, would usually lower the conductivity, and greatly if their masses differ widely.", "An element's sites are numbered in the order in which the structure lists them.", "Wavevectors q are in the reciprocal axes of the conventional cell.", "The values leave out spin–orbit coupling.", "The remaining notes are on the crystal's structure and ground state.", "The gap in r²SCAN is typically 20 to 30% too narrow, by our tests."], "caution": "Some of these results are doubtful; see the notes after them.", "values": {"conductivity_W_per_m_K": null}, "structure": {"cell": {"a": 7.733, "c": 5.961}, "sites": [["Rb", "2a", 0, 0, 0], ["Rb", "4h", 0.184, 0.684, 0.5], ["Pt", "2d", 0, 0.5, 0], ["H", "2b", 0, 0, 0.5], ["H", "8k", 0.3921, 0.8921, 0.1928]], "relaxed_in": "r²SCAN", "starting_structure": "a calculated one from the Materials Project"}, "ground_state": {"method": "r²SCAN", "program": "dft", "energy_above_hull_meV_per_atom": 4, "magnetic_order": "none"}, "notes_on_the_results": {"notes": ["The conductivity isn't settled, since at 300 K the calculated widths of its phonons are on average 37.5% of their frequencies, counting none as over 100%, and we trust this perturbation theory only up to 8%. Without four-phonon scattering, whose calculated rates are unsure once they are so high, the mean width would be 8.3%. The fitted force constants give no imaginary phonon.", "The solution itself came to 0.85 W/(m K), as a mean over directions. That and the figures below may be far off, and count as no values. In our tests, crystals that were too anharmonic mostly came out at 0.4 to 0.9 times their measured conductivities, but CuI at 4 times. The force constants were fitted to the forces in 66 randomly displaced supercells, with Born charges found by perturbation theory with r²SCAN.", "By direction, the solution came to 0.69 W/(m K) in the plane of a and b, and 1.18 along c.", "The heat capacity is 1.36 MJ/(m³ K). In displacements as large as classical thermal motion's, the cubic forces are 25% of the harmonic ones. The strongest bonds set that figure, which says little of a loosely held atom. Over all the modes, most of which carry little heat, the phonons' widths are on average 37.5% of their frequencies, and would be 8.3% without four-phonon scattering. Four-phonon collisions make 42% of the scattering of those that carry the heat.", "Half of the heat is carried by phonons below 38 cm⁻¹, and nine tenths below 515, in a spectrum that reaches 2095 and whose widest gap runs from 812 to 1679. Half is carried by free paths of over 0.93 nm, in modes that hold 4.1% of the heat capacity. Half is carried by phonons that are faster than 1.2 km/s, and half by those that live longer than 1.5 ps. These medians follow whichever modes still carry the heat, so more scattering can raise them.", "By frequency, in steps of 100 cm⁻¹ from zero, the shares of the heat are 88, 1, 0, 0, 0 and 7%, with 4% above 600. By branch, counted from the lowest at each wavevector, the first 6 carry 11, 17, 16, 3, 5 and 2%, and the other 48 together 47%.", "These are the 8 modes with the largest shares of the heat on this mesh of 441 wavevectors, each with its number of equivalent wavevectors, its frequency, speed and lifetime, and their joint share: branch 2 at q = (1/7, 0, 0), ×4, 11 cm⁻¹, 1.7 km/s, 17 ps, 7.6%; branch 3 at q = (1/7, 0, 0), ×4, 15 cm⁻¹, 2.3 km/s, 5.2 ps, 4.2%; branch 3 at q = (1/7, 1/7, 0), ×4, 23 cm⁻¹, 2.5 km/s, 4.6 ps, 3.7%; branch 3 at q = (0, 0, 1/9), ×2, 18 cm⁻¹, 2.8 km/s, 5.5 ps, 3.4%; branch 1 at q = (1/7, 0, 1/9), ×8, 12 cm⁻¹, 1.4 km/s, 5.7 ps, 2.9%; branch 2 at q = (1/7, 0, 1/9), ×8, 13 cm⁻¹, 1.5 km/s, 3.7 ps, 2.1%; branch 1 at q = (1/7, 0, 0), ×4, 8 cm⁻¹, 1.2 km/s, 9.0 ps, 2.0%; branch 2 at q = (1/7, 1/7, 1/9), ×8, 16 cm⁻¹, 1.5 km/s, 3.7 ps, 2.0%. The modes nearest Γ also stand for the longer waves that the mesh misses, so their shares, and those of the lowest frequencies, depend on the mesh. The four-phonon rates are sampled at random, so the lifetime and share of a mode that is scattered mostly that way can be far off.", "It would be 24% higher without four-phonon scattering, the same with one isotope of each element, and the same by relaxation times, which treat every collision as resisting the flow. Tunnelling between modes gives 85% of it, or 0.73 W/(m K), which is left out of the shares of the heat above. In grains of 100 nm, whose walls scatter every phonon, it is 0.85 W/(m K), or 100% as much. That includes 0.73 W/(m K) of tunnelling, which was calculated again with the walls' scattering added to the modes' widths. Of the heat in those grains, tunnelling aside, half is carried below 42 cm⁻¹ and nine tenths below 527, and the lowest three branches carry 41%. With tunnelling, the conductivity within such a grain is 0.68 W/(m K) along a, 0.68 along b and 1.17 along c. Tunnelling isn't calculated again for the mean values without four-phonon scattering and with one isotope of each element, but is held at 0.73 W/(m K).", "By the fitted force constants, the lowest optical mode at Γ is 38 cm⁻¹, moving the atoms mostly perpendicular to c, with 86% of its kinetic energy on Rb (75% on Rb1 and 11% on Rb2) and 14% on Pt; and the lowest mode of the waves that double the cell, at Z, is 15 cm⁻¹, with 78% of its kinetic energy on Rb (49% on Rb1 and 29% on Rb2) and 21% on Pt. Under 40 cm⁻¹ the fit can be off by tens of cm⁻¹, and can hide a weak instability. A mode can be low because its atoms are heavy, so these shares needn't show which atom is held most loosely.", "At 300 K its phonons are strongly damped. Heat then also shifts their frequencies, which is left out, and can change the value by a third or more. The widths and the four-phonon share may be too high, and the conductivity too low, since the crystal has stiff bonds, with phonons up to 2095 cm⁻¹, and where such bonds swing, as in a molecular ion, this method can overstate four-phonon scattering. Hydrogen's zero-point motion is large, and its effect on the force constants is left out. In our test, r²SCAN gave LiH 1.5 times its measured conductivity, and NaH 3 times a pressed pellet's.", "A separate calculation of its harmonic spectrum, by frozen waves, found no imaginary mode at its own wavevectors."]}, "run_times": {"this_property": ["Drawing of randomly displaced supercells: 1 s on 4 vCPUs (AMD EPYC).", "r²SCAN single point, 70 runs: from 7 s (72 atoms, 4 k-points) to 28 s (90 atoms, 12 k-points) on 16 vCPUs (AMD EPYC), summing to 14 min.", "r²SCAN DFPT permittivity and Born charges with their ground state (18 atoms, 36 k-points, further k-points of its own for the field's response): 13 s on 16 vCPUs (AMD EPYC).", "phono3py and FourPhonon, phonon Boltzmann transport with three-phonon scattering and randomly sampled four-phonon processes, after a fit of force constants to given forces (18 atoms, 441 three-phonon q-points): 2.9 min on 16 vCPUs (AMD EPYC).", "Together these used 4.7 vCPU-hours."]}}